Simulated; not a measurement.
{"material": "amorphous Si₇₀Y₃₀ oxynitride with 36% N", "family": "silicate glasses and oxynitrides", "design": {"base": "Si", "second": "Y", "second_percent": 30, "third": null, "third_percent": 0, "fourth": null, "fourth_percent": 0, "nitrogen": 36}, "nominal_atomic_percent": {"N": 21.98, "O": 39.08, "Si": 27.26, "Y": 11.68}, "method": "One cell of this glass, which learned potentials quenched from the melt and DFT then relaxed. One cell's values scatter about the glass's. Springs kept the hot anions from pairing. So fast a quench leaves more disorder than a real glass has, and the composition may really crystallise or unmix. VASP then calculated the cells in r²SCAN+rVV10 at one k-point, without spin. A cell counts as relaxed if no force is over 0.15 eV/Å. A learned potential proposes how the ions follow a strain or a field, and directions in which it slides are pinned. That can leave one cell's modulus a fifth too high. The moduli are Voigt's averages, an upper bound. Neighbours are counted within 1.32 times the cation's usual distance to its three nearest anions, and their means are over the cations. The mean bond length averages each kind of bond's median. The formation energy is from the elements' crystals and molecules, whose runs had their own cutoff and k-meshes, with no correction. The electrons' responses are plain r²SCAN's. The spectrum is of independent electrons on a finer mesh, with the empty bands raised by HSE06's shift. Tauc's line is fitted where α is 30,000 to 200,000 per cm, and no gap is given where it ends well below the cells' lowest transitions. The index is at 633 nm, from ε∞ in a finite field, with that spectrum's dispersion.", "check_against_measurements": {"summary": "Against measurements on dense films and bulk glasses of oxides and oxynitrides, this method's mean error, and its root-mean-square error in a change, were: density 1% low and 5% (45 cases); Young's modulus 18% low and 21% (29 cases); index 1% high and 3% (34 cases); dielectric constant κ 3% low and 37% (76 cases); Tauc gap 13% low and 23% (31 cases, and 1 with no value). Over amorphous materials of all sorts, they were 1% high and 2% for 50 bond lengths, and 1% high and 13% for 53 coordination numbers. No formation energy or thermal conductivity was compared.", "properties": {"density": {"bar": "met", "least_change_taken_as_resolved": "12%"}, "Young's modulus": {"bar": "missed, with an error in a change of 21% (23% among films), against a bar of 11% and 64% for predicting no change", "least_change_taken_as_resolved": "26%"}, "refractive index": {"bar": "missed, with an error in a change of 4.1% among films, against a bar of 3.5% and 19% for predicting no change", "least_change_taken_as_resolved": "7%"}, "dielectric constant κ": {"bar": "missed, with an error in a change of 37% (45% among films), against a bar of 15% and 90% for predicting no change", "least_change_taken_as_resolved": "45%"}, "Tauc gap": {"bar": "missed, with an error in a change of 23%, against a bar of 9% and 39% for predicting no change", "least_change_taken_as_resolved": "26%"}, "mean bond length": {"bar": "missed, with an error in a change of 2.7% among films, against a bar of 2% and 22% for predicting no change", "least_change_taken_as_resolved": "4%"}, "mean coordination number": {"bar": "missed, with an error in a change of 13% (15% among films), against a bar of 10% and 69% for predicting no change", "least_change_taken_as_resolved": "17%"}}}, "atoms_in_the_cell": {"N": 22, "O": 39, "Si": 27, "Y": 12}, "density_g_per_cm3": 3.633, "youngs_modulus_gpa": 130.653, "mean_coordination": 4.769, "mean_bond_length_angstrom": 1.959, "formation_energy_ev_per_atom": -2.523, "static_dielectric_constant": 9.98, "refractive_index": 1.871, "tauc_gap_ev": 4.596, "bulk_modulus_gpa": 97.542, "shear_modulus_gpa": 51.166, "electronic_dielectric_constant": 3.411, "hse06_gap_between_levels_at_gamma_ev": 4.144, "failures": [], "structure_from_the_learned_potential": {"cubic_cell_side_angstrom": 10.816, "positions_angstrom": {"N": [[9.998, 7.484, 8.617], [2.05, 10.084, 3.728], [1.514, 7.836, 6.758], [2.692, 3.946, 9.373], [5.257, 9.624, 5.61], [1.386, 1.92, 5.196], [4.079, 8.32, 7.987], [9.758, 5.272, 1.693], [4.55, 3.668, 7.46], [5.599, 4.008, 0.847], [0.577, 3.755, 0.33], [0.801, 7.004, 10.72], [8.056, 7.369, 2.931], [4.903, 1.638, 9.9], [4.25, 7.058, 5.551], [1.57, 9.266, 9.291], [10.275, 10.763, 5.866], [6.969, 2.441, 8.144], [6.985, 10.091, 2.393], [9.681, 9.823, 2.546], [4.119, 4.067, 3.283], [4.944, 5.814, 9.428]], "O": [[10.726, 7.195, 3.441], [0.148, 5.383, 7.033], [5.261, 7.773, 2.264], [3.815, 0.896, 5.204], [1.322, 3.898, 2.926], [6.873, 10.702, 9.526], [5.667, 1.291, 1.621], [2.123, 5.769, 4.986], [9.681, 7.484, 6.052], [9.803, 2.74, 2.658], [9.899, 2.713, 6.057], [3.014, 3.004, 1.048], [6.193, 5.544, 3.13], [9.819, 0.742, 0.442], [6.828, 6.374, 0.674], [6.594, 7.69, 7.039], [7.414, 4.762, 9.699], [7.411, 2.36, 10.802], [7.845, 10.397, 7.008], [6.82, 2.98, 3.064], [7.086, 4.605, 6.328], [2.913, 1.616, 3.009], [2.724, 5.51, 0.971], [5.993, 8.321, 9.889], [2.069, 0.989, 10.096], [3.309, 10.076, 0.944], [9.191, 5.224, 4.336], [2.761, 10.339, 7.05], [8.021, 0.912, 4.522], [0.782, 1.619, 7.777], [1.051, 9.968, 1.038], [2.405, 7.877, 2.065], [6.141, 2.376, 5.582], [2.923, 5.842, 7.642], [9.834, 9.125, 10.533], [8.363, 9.193, 4.724], [3.496, 7.731, 10.549], [4.966, 0.672, 7.587], [9.381, 3.4, 9.255]], "Si": [[5.107, 8.183, 6.482], [2.85, 3.189, 2.641], [10.167, 10.079, 1.01], [2.298, 7.021, 0.582], [3.853, 4.802, 8.469], [0.151, 1.444, 6.25], [9.51, 6.266, 3.017], [4.253, 10.655, 6.376], [8.206, 9.152, 3.054], [8.618, 10.615, 5.624], [6.097, 5.242, 10.571], [2.356, 0.885, 4.34], [6.08, 3.365, 6.874], [6.581, 6.872, 2.197], [5.678, 2.339, 0.374], [10.749, 6.962, 7.167], [0.194, 8.206, 9.747], [6.056, 1.09, 8.776], [10.718, 3.874, 1.922], [2.126, 10.309, 10.549], [2.756, 6.594, 6.236], [2.292, 9.519, 2.208], [2.435, 8.903, 7.81], [7.806, 3.19, 9.393], [5.659, 4.043, 2.6], [4.665, 7.52, 9.41], [2.255, 4.098, 0.134]], "Y": [[0.57, 4.205, 5.215], [8.259, 1.322, 2.0], [7.766, 6.621, 5.489], [5.799, 0.79, 4.017], [3.139, 2.005, 8.308], [7.82, 8.935, 8.522], [8.159, 3.188, 4.872], [9.962, 5.431, 10.258], [3.787, 6.349, 3.484], [0.085, 1.992, 9.773], [0.147, 8.932, 4.688], [5.629, 9.938, 0.657]]}}, "structure_relaxed_by_dft": {"cubic_cell_side_angstrom": 10.802, "positions_angstrom": {"N": [[9.984, 7.476, 8.616], [2.057, 10.062, 3.758], [1.505, 7.831, 6.756], [2.682, 3.928, 9.353], [5.246, 9.599, 5.591], [1.382, 1.923, 5.191], [4.065, 8.314, 7.977], [9.735, 5.259, 1.686], [4.539, 3.66, 7.442], [5.586, 4.005, 0.836], [0.583, 3.748, 0.339], [0.809, 6.985, 10.718], [8.042, 7.368, 2.924], [4.894, 1.607, 9.881], [4.238, 7.041, 5.533], [1.563, 9.256, 9.284], [10.249, 10.748, 5.858], [6.957, 2.44, 8.126], [6.988, 10.093, 2.379], [9.69, 9.809, 2.575], [4.124, 4.033, 3.298], [4.927, 5.81, 9.409]], "O": [[10.711, 7.195, 3.42], [0.145, 5.375, 7.029], [5.244, 7.772, 2.242], [3.816, 0.914, 5.207], [1.335, 3.89, 2.924], [6.89, 10.69, 9.517], [5.632, 1.299, 1.63], [2.102, 5.783, 4.956], [9.663, 7.478, 6.048], [9.799, 2.743, 2.687], [9.882, 2.708, 6.048], [3.018, 2.989, 1.044], [6.164, 5.548, 3.116], [9.825, 0.745, 0.46], [6.831, 6.367, 0.667], [6.577, 7.672, 7.031], [7.395, 4.754, 9.67], [7.388, 2.351, 10.782], [7.816, 10.415, 7.003], [6.83, 2.989, 3.044], [7.081, 4.604, 6.319], [2.914, 1.591, 3.001], [2.751, 5.5, 0.976], [5.991, 8.31, 9.864], [2.076, 0.986, 10.087], [3.319, 10.07, 0.964], [9.181, 5.223, 4.326], [2.76, 10.341, 7.045], [8.007, 0.922, 4.505], [0.779, 1.606, 7.769], [1.063, 9.955, 1.054], [2.408, 7.864, 2.075], [6.137, 2.379, 5.563], [2.91, 5.827, 7.616], [9.832, 9.104, 10.55], [8.336, 9.189, 4.723], [3.498, 7.737, 10.547], [4.973, 0.664, 7.574], [9.374, 3.388, 9.246]], "Si": [[5.09, 8.166, 6.468], [2.857, 3.167, 2.64], [10.162, 10.065, 1.035], [2.306, 7.011, 0.594], [3.835, 4.792, 8.45], [0.146, 1.438, 6.243], [9.492, 6.26, 3.003], [4.26, 10.64, 6.36], [8.199, 9.147, 3.053], [8.59, 10.612, 5.614], [6.083, 5.241, 10.549], [2.357, 0.884, 4.349], [6.07, 3.363, 6.859], [6.572, 6.874, 2.187], [5.647, 2.33, 0.372], [10.732, 6.957, 7.163], [0.196, 8.191, 9.749], [6.062, 1.081, 8.76], [10.708, 3.871, 1.928], [2.138, 10.295, 10.547], [2.743, 6.594, 6.216], [2.302, 9.508, 2.23], [2.423, 8.901, 7.8], [7.796, 3.181, 9.375], [5.653, 4.036, 2.587], [4.656, 7.513, 9.394], [2.261, 4.089, 0.133]], "Y": [[0.574, 4.204, 5.212], [8.253, 1.333, 1.997], [7.752, 6.608, 5.484], [5.774, 0.837, 3.978], [3.134, 1.976, 8.28], [7.799, 8.923, 8.494], [8.158, 3.188, 4.855], [9.945, 5.418, 10.243], [3.773, 6.322, 3.46], [0.091, 1.983, 9.762], [0.138, 8.916, 4.686], [5.637, 9.918, 0.65]]}}, "run_times": ["melt and quench on the learned potential PET-MAD-S 1.6 (with VASP's single points, to correct its pressure), 6 runs (95 to 100 atoms): 6,658 to 11,149 s each on 4 vCPUs (AMD EPYC).", "r²SCAN+rVV10 relaxation in VASP, 6 runs (95 to 100 atoms): 367 to 557 s each on 16 vCPUs (AMD EPYC).", "r²SCAN response to a field in VASP, 4 runs (98 to 100 atoms): 1,432 to 2,066 s each on 16 vCPUs (AMD EPYC).", "r²SCAN+rVV10 force constants in VASP, 4 runs (98 to 100 atoms): 407 to 1,090 s each on 16 vCPUs (AMD EPYC).", "r²SCAN+rVV10 elastic constants in VASP, 6 runs (95 to 100 atoms): 766 to 2,733 s each on 16 vCPUs (AMD EPYC).", "HSE06 levels in VASP, 4 runs (98 to 100 atoms): 116 to 203 s each on 16 vCPUs (AMD EPYC, Intel Xeon).", "r²SCAN optical spectrum in VASP, 4 runs (98 to 100 atoms): 545 to 874 s each on 16 vCPUs (AMD EPYC)."]}